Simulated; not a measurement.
{"formula": "Ba2ErSbO6", "space_group": "Fm-3m", "property": "effective masses", "method": {"name": "r²SCAN without spin–orbit coupling or phonons, as the bare bands' conductivity masses, averaged over each edge's carriers at 300 K", "program": "Our DFT code and BoltzTraP2 26.3.1", "known_error": "We have no test with 4f electrons in the core, and in our tests against HSE06 with spin–orbit coupling, r²SCAN's mean masses were 8% off for the electrons of 12 semiconductors and 13% off for the holes of nine, which were mostly too light."}, "notes": ["The distance to the next band is the least at one k-point, among the states within 0.1 eV of the edge.", "Real 4f levels, which are left out, can lie within the gap, and then take the place of a band edge.", "The remaining notes are on the crystal's structure and ground state.", "Er is calculated as trivalent, with its 4f electrons held in the core, so their moment and levels are left out. Its PAW file is pslibrary's, regenerated with an added f projector that was set by agreement with VASP.", "The gap in r²SCAN is usually too narrow, but the 4f levels that are left out, above all Pr's and Tb's, can really lie inside a wide gap, and make the real one narrower still.", "The ground state's values with spin–orbit coupling are our DFT code's without it, plus the changes that VASP finds in r²SCAN, since our DFT code can't add it with our PAW files that hold 4f electrons in the core."], "values": {"electron_mass_mₑ": 0.41, "electron_density_of_states_mass_mₑ": 0.4, "effective_density_of_conduction_states_at_300_K_per_cm3": 6.3e+18, "conduction_bottom_at": "Γ", "distance_to_the_next_conduction_band_eV": 0.7, "hole_mass_mₑ": 2.2, "hole_density_of_states_mass_mₑ": 7.2, "effective_density_of_valence_states_at_300_K_per_cm3": 4.8e+20, "valence_top_at": "Γ", "distance_to_the_next_valence_band_eV": 0.0}, "structure": {"cell": {"a": 8.393}, "sites": [["Ba", "8c", 0.25, 0.25, 0.25], ["Er", "4a", 0, 0, 0], ["Sb", "4b", 0.5, 0.5, 0.5], ["O", "24e", 0.2626, 0, 0]], "relaxed_in": "r²SCAN", "starting_structure": "a measured one from the Crystallography Open Database"}, "ground_state": {"method": "r²SCAN", "program": "our DFT code", "energy_above_hull_meV_per_atom": 0, "magnetic_order_without_4f_moments": "none"}, "notes_on_the_results": {"notes": ["Three bands meet at the valence top."]}, "run_times": {"this_property": ["Our DFT code, r²SCAN single point with band energies, 4 runs (10 atoms, 4×4×4 k-mesh): from 5 s (bands at 10 k-points) to 13 s (bands at 142 k-points) on 4 vCPUs (AMD EPYC), summing to 37 s.", "Our DFT code, r²SCAN single point with band energies, 2 runs (10 atoms, 4×4×4 k-mesh, bands at 320 k-points): 8 to 15 s each on 16 vCPUs (AMD EPYC).", "BoltzTraP2, band interpolation and Boltzmann transport (10 atoms, 4 bands, 256 irreducible k-points): 12 s on 4 vCPUs (AMD EPYC).", "Together these used 9.4 vCPU-minutes."]}}